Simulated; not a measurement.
{"formula": "NiRh2Ir", "space_group": "P4mm", "property": "relaxed structure and formation energy", "method": {"name": "r²SCAN", "program": "dft", "known_error": "On magnetic metals in our tests, it missed measured formation enthalpies by 0.08 eV per atom and volumes by 2% on average. Its competing phases and elements may have used any of our builds. Put on one zero, their energies agreed within 0.13 meV per atom in nine of ten, but about one magnetic run in fifty ended in another state."}, "notes": ["A learned potential took the relaxation's first steps, and DFT finished it. No distortion of lower symmetry was looked for, except any that an order of spins or orbitals brings, so the crystal may be unstable against one.", "The values with spin–orbit coupling rest on a further run, with no atom moved and the spins started along c. All the others leave it out.", "The hull is built from a list of measured and predicted phases of these elements, in the same method. Most of those were relaxed by a learned potential and then loosely by DFT, which in a few left the potential's cell as it was.", "In our tests the cohesive energies of 22 transition metals missed by 0.4 eV per atom on average, and a compound carries its elements' errors in proportion.", "The states at the Fermi level are averaged over about 0.1 eV.", "A label such as Rh1 counts that element's sites, in the structure's order.", "The formation energy is relative to ferromagnetic fcc Ni, fcc Rh and fcc Ir.", "Our list of phases has no other structure of this formula, so none was compared."], "caution": "Some of these results are doubtful; see the notes after them.", "values": {"formation_energy_eV_per_atom": 0.022, "energy_above_hull_meV_per_atom": 41, "cohesive_energy_eV_per_atom": 5.64, "band_gap_eV": 0.0, "states_at_fermi_level_per_eV_per_atom": 1.04, "unenhanced_sommerfeld_coefficient_mJ_per_K2_per_mol_of_atoms": 2.45, "density_g_per_cm3": 14.48, "volume_Å3_per_atom": 13.09, "magnetic_order": "ferromagnetic", "kind_of_order_is_decided_in_this_method": true, "net_moment_μB_per_formula_unit": 0.61, "formation_energy_with_spin_orbit_eV_per_atom": 0.015, "band_gap_with_spin_orbit_eV": 0.0, "states_at_fermi_level_with_spin_orbit_per_eV_per_atom": 1.07, "dimensions_of_bonding": 3, "is_polar": true, "nearest_neighbours_Å": {"Ni–Ir": 2.57, "Ni–Rh": 2.57, "Rh–Ir": 2.68}, "neighbours": {"Ni": "4 Ir at 2.57 Å, 4 Rh at 2.57 Å and 4 Ni at 2.68 Å [cuboctahedron]", "Rh1": "4 Ir at 2.68 Å and 8 Rh (4 at 2.68 and 4 at 2.69 Å) [cuboctahedron]", "Rh2": "4 Ni at 2.57 Å and 8 Rh (4 at 2.68 and 4 at 2.69 Å) [cuboctahedron]", "Ir": "4 Ni at 2.57 Å, 4 Rh at 2.68 Å and 4 Ir at 2.68 Å [cuboctahedron]"}, "lowest_mixture_of_other_formulas": [{"formula": "Rh2Ir", "space_group": "Immm", "share_of_atoms": 0.75, "formation_energy_eV_per_atom": -0.025, "structure_is_from": "Alexandria"}, {"formula": "Ni", "share_of_atoms": 0.25}], "energy_above_that_mixture_meV_per_atom": 41}, "structure": {"cell": {"a": 2.683, "c": 7.273}, "sites": [["Ni", "1a", 0, 0, 0], ["Rh", "1a", 0, 0, 0.4978], ["Rh", "1b", 0.5, 0.5, 0.7609], ["Ir", "1b", 0.5, 0.5, 0.2377]], "relaxed_in": "r²SCAN", "before_relaxation": {"source": "a calculated one from the Alexandria database", "space_group": "P4mm", "cell": {"a": 2.714, "c": 7.343}, "sites": [["Ni", "1a", 0, 0, 0], ["Rh", "1a", 0, 0, 0.4965], ["Rh", "1b", 0.5, 0.5, 0.7599], ["Ir", "1b", 0.5, 0.5, 0.2371]]}}, "notes_on_the_results": {"notes": ["DFT often gives a metal weak moments that the real one lacks, so this one's may not be real."]}, "run_times": {"relaxation_and_ground_state": ["The learned potential PET-OMat, first guess at the structure, which DFT may not use (4 atoms): 7 s on 4 vCPUs (AMD EPYC).", "r²SCAN single point, 10 runs: from 8 s (4 atoms, 588 k-points, light settings) to 47 s (8 atoms, 300 k-points, spin-polarised, light settings) on 4 vCPUs (Intel Xeon), summing to 3.8 min.", "r²SCAN single point (8 atoms, 1,944 k-points, spin-polarised): 82 s on 16 vCPUs (Intel Xeon).", "r²SCAN relaxation, 2 runs (4 atoms, 726 k-points, spin-polarised, 5 steps): 28 s each on 4 vCPUs (Intel Xeon).", "r²SCAN relaxation, 3 runs (spin-polarised): from 36 s (4 atoms, 3,888 k-points, 4 steps) to 2.2 min (8 atoms, 1,944 k-points, 4 steps) on 16 vCPUs (Intel Xeon), summing to 3.7 min.", "r²SCAN single point, 4 runs (8 atoms, spin-polarised, light settings): from 72 s (324 k-points) to 4.3 min (400 k-points) on 4 vCPUs (Intel Xeon), summing to 8.5 min.", "r²SCAN single point, 3 runs (spin-polarised, light settings): from 48 s (8 atoms, 400 k-points) to 70 s (16 atoms, 200 k-points) on 16 vCPUs (Intel Xeon), summing to 3.1 min.", "r²SCAN single point with band energies (4 atoms, 3,888 k-points, bands at 355 k-points, spin-polarised): 21 s on 16 vCPUs (AMD EPYC).", "r²SCAN single point with density of states (4 atoms, 3,200 k-points, spin-polarised): 19 s on 16 vCPUs (Intel Xeon).", "r²SCAN+SOC single point with density of states (4 atoms, 3,200 k-points): 31 s on 16 vCPUs (AMD EPYC).", "Together these used 3.4 vCPU-hours."]}}